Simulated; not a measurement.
{"material": "amorphous SiO₂/largely crystalline HfO₂ with an oxide layer of 50% Al and 50% Be, at 3.6×10¹⁴ cations/cm²", "family": "thinner and thicker dipole layers between amorphous silica and largely crystalline hafnia", "design": {"dopant": "Be", "codopant": "Al", "share": 50, "cations": 4}, "added_cations_1e14_per_cm2": {"Al": 1.81, "Be": 1.81}, "method": "Learned potentials made this structure. NEP89 quenched the two films, and PET-MAD relaxed them, and then, with every mass set to 25 u, melted the middle of the stack at 5000 K, held it at 3200 K for 4.5 ps, cooled it to 1400 K in 9 ps and then to 100 K, and relaxed it. r²SCAN at 500 eV (PAW, Γ point, dipole correction) then relaxed it for up to 12 steps, towards 0.12 eV/Å. Atoms tagged 0 stayed where the potentials put them, and those tagged 2 moved as one body. The undoped stacks' and crystalline oxides' values were calculated beforehand in the DFT code, with the same PAW files. A threshold shift is the vacuum step of a blank, which is the same stack with a layer of HfO₂, less this stack's. The blank's layer has as many cations as this one. What HSE06 adds to the blank is taken from a blank with eight. No cell was tested for whether bonds still join the silica to the hafnia.", "check_against_measurements": "At this dose the method failed its check. With La, Al and Y, mean shifts from the blank were 0.165 V off, where predicting no shift gives 0.166, though the three came out in the measured order. From the stack with no layer, which wasn't the check's zero, they were 0.05 V off. The measured values were interpolated or scaled from other doses, and the other elements and quantities are unchecked at this one. Measured with Al alone, in other stacks: +40 mV for each 10¹⁴/cm² (Suarez-Segovia et al., IEEE Electron Device Letters), and +0.12 V for 0.56 nm of its oxide (Zheng et al., IEEE Transactions on Electron Devices, 2022). No measured shift was compared for Be.", "limits": "There is no silicon channel, gate metal or fixed charge, and the layer was put at the interface by hand. The potentials have no explicit long-range electrostatics. PET-MAD's energies favour large dipoles more than r²SCAN's do, so it probably exaggerates differences between layers. The slab's free faces can set its gap. The melt's height is fixed by an assumed volume for each oxide, which the added thickness mostly repeats.", "note": "This is one small glass. Its step scatters from glass to glass by 0.6 to 1.2 V, depending on the layer, so only the mean of many is a prediction. A state's shares are as the DFT code divides it among the atoms, and another division would give other shares.", "zero_of_the_shifts": "The blank only adds HfO₂ to HfO₂, which should shift nothing, yet its vacuum step lies 0.21 ± 0.05 V from that of the stack with no layer, for an unknown cause. So the zero of these shifts is unsure by about that much, and those from the blank were mostly more negative than the measured ones.", "threshold_shift_of_all_cells_V": {"mean": 0.135, "standard_error": 0.071, "cells": 126, "mean_from_the_stack_with_no_layer": 0.341}, "r2SCAN": {"vacuum_step_hafnia_less_silica_eV": -0.69, "slab_gap_eV": 4.067, "highest_filled_state_shares": {"O": 0.93, "Si": 0.0, "Hf": 0.06, "Al": 0.0, "Be": 0.0}, "lowest_empty_state_shares": {"O": 0.41, "Si": 0.0, "Hf": 0.59, "Al": 0.0, "Be": 0.0}, "threshold_shift_V": -0.691, "largest_force_left_eV_per_angstrom": 0.08, "dopants": {"Al": {"effective_coordination_number": 4.36, "oxygen_bond_angstrom": 1.817, "share_of_its_oxygens_on_Si": 0.11, "share_of_its_oxygens_on_Hf": 0.89}, "Be": {"effective_coordination_number": 2.73, "oxygen_bond_angstrom": 1.538, "share_of_its_oxygens_on_Si": 0.67, "share_of_its_oxygens_on_Hf": 0.33}}, "Si_O_Si_bridges": 42, "oxygens_on_one_Si": 11, "O_O_bonds": 0}, "structure_from_the_learned_potentials": {"cell_angstrom": [10.5, 10.5, 27.0], "elements": "O O Si O O O O O O O Si O O O Si Si O O Si Si O O Si Si O O Si O Si Si O Si Si Si Si Si O Si Si O Si O Si O O O O O Si O O O O O O Si O O O O O O O Si O O Si O O O O O Hf O O Hf O O O O O Hf Hf Hf O Hf O O O O Hf O O O Hf O O Hf Hf O O O O O O O Hf O O O Hf Hf Hf O O O O O O O O Hf O O O Hf Hf Hf O Hf O Hf O O Hf O O O O Hf Hf Hf O O O O Al Be Al O O O Be", "tags": "010111010010110100001001011111000111000000000101000011110111110111111000211212212211112222212211112211211212211121122121221121121222211211221221111111111", "positions_angstrom": [[8.918, 8.432, 8.193], [4.992, 8.637, 11.37], [9.775, 1.052, 6.959], [7.855, 9.955, 9.876], [9.857, 8.112, 10.553], [5.756, 0.541, 11.078], [4.837, 8.443, 7.791], [10.487, 5.593, 16.12], [6.283, 1.078, 8.407], [0.777, 1.049, 6.372], [6.447, 8.063, 11.867], [5.702, 6.305, 5.362], [0.726, 0.281, 10.78], [4.518, 6.516, 9.682], [7.134, 6.383, 6.235], [1.318, 7.972, 13.781], [3.78, 4.45, 5.108], [2.109, 9.531, 5.247], [1.842, 8.138, 6.088], [5.511, 2.351, 7.761], [7.317, 9.341, 12.457], [2.535, 3.349, 7.061], [4.111, 5.93, 5.758], [8.778, 3.307, 10.202], [6.579, 3.515, 7.538], [6.932, 9.781, 15.973], [0.46, 1.464, 9.729], [3.449, 5.597, 11.819], [6.622, 0.282, 12.702], [8.533, 8.444, 9.782], [4.159, 5.885, 7.382], [8.142, 3.76, 7.26], [2.794, 3.078, 8.63], [1.519, 10.36, 12.116], [3.068, 5.868, 10.269], [0.505, 1.867, 14.347], [8.94, 2.442, 6.66], [2.239, 0.499, 5.945], [9.228, 8.556, 6.602], [8.087, 7.658, 5.833], [5.133, 6.892, 8.225], [8.111, 5.044, 6.235], [3.501, 2.99, 5.797], [4.367, 2.756, 8.83], [4.866, 2.257, 6.287], [10.29, 2.763, 10.398], [2.849, 6.98, 5.439], [8.407, 3.917, 11.658], [3.508, 9.333, 8.12], [3.264, 0.193, 7.226], [6.653, 6.576, 7.777], [2.259, 8.384, 7.657], [7.309, 7.571, 10.565], [1.882, 6.954, 10.25], [3.139, 0.051, 11.983], [4.31, 10.024, 11.032], [0.204, 7.961, 6.145], [2.606, 4.47, 9.493], [7.744, 2.069, 10.156], [7.482, 3.798, 14.104], [5.911, 7.187, 13.156], [1.147, 8.753, 12.278], [8.663, 4.085, 8.771], [6.966, 0.75, 9.804], [3.644, 9.952, 9.588], [10.476, 1.192, 15.717], [8.343, 3.003, 13.031], [1.893, 1.878, 9.16], [1.041, 0.675, 13.379], [9.102, 10.183, 6.35], [2.8, 1.732, 5.014], [9.939, 0.973, 8.579], [10.432, 8.055, 21.559], [8.041, 7.384, 14.867], [3.519, 1.001, 16.921], [6.932, 2.807, 21.561], [1.783, 5.314, 18.3], [1.685, 4.1, 21.933], [3.432, 1.332, 20.172], [3.805, 3.858, 16.664], [10.43, 9.306, 19.975], [3.432, 2.806, 21.559], [4.03, 6.231, 13.578], [6.18, 7.954, 15.293], [2.905, 7.846, 13.869], [10.436, 4.496, 17.852], [8.682, 1.661, 21.986], [3.432, 6.583, 20.174], [6.933, 6.582, 20.173], [8.68, 9.35, 21.933], [8.682, 5.47, 20.461], [8.48, 0.54, 18.33], [10.433, 6.584, 20.17], [1.681, 1.659, 21.984], [3.407, 9.556, 17.76], [9.197, 8.566, 17.328], [4.442, 9.171, 15.961], [10.464, 1.188, 17.655], [3.432, 8.056, 21.561], [5.182, 1.66, 21.985], [4.515, 2.218, 14.86], [0.541, 6.546, 13.823], [10.431, 1.333, 20.173], [7.593, 1.534, 12.78], [2.542, 5.385, 15.132], [5.182, 6.91, 21.985], [3.352, 2.602, 18.128], [6.931, 9.305, 19.977], [10.431, 4.057, 19.979], [6.723, 7.457, 17.252], [7.398, 9.294, 17.828], [5.969, 3.643, 15.308], [6.933, 8.055, 21.56], [4.932, 6.397, 15.597], [9.814, 2.643, 13.553], [5.178, 4.1, 21.934], [8.678, 4.102, 21.935], [1.612, 0.096, 18.35], [6.932, 1.333, 20.174], [5.337, 10.143, 18.303], [8.684, 6.909, 21.986], [5.182, 0.219, 20.46], [8.654, 5.554, 18.37], [1.232, 2.767, 17.842], [3.432, 4.056, 19.976], [5.186, 0.533, 15.731], [7.139, 2.535, 18.115], [1.681, 0.22, 20.458], [6.812, 4.305, 17.03], [5.182, 5.47, 20.461], [5.181, 9.35, 21.934], [8.68, 0.221, 20.46], [6.932, 4.055, 19.978], [5.235, 2.444, 18.628], [9.721, 7.524, 15.776], [1.68, 9.35, 21.932], [1.663, 2.935, 14.599], [9.194, 2.883, 17.758], [3.432, 9.304, 19.976], [10.432, 2.806, 21.561], [3.467, 5.978, 17.132], [1.681, 5.47, 20.461], [1.681, 6.91, 21.986], [4.567, 4.364, 13.99], [5.106, 5.723, 18.381], [5.476, 0.052, 13.743], [6.876, 5.834, 17.939], [0.777, 7.766, 10.837], [3.226, 3.57, 14.928], [2.745, 7.749, 17.414], [6.652, 1.9, 16.287], [0.545, 8.776, 14.946], [1.027, 5.565, 14.915]]}, "structure_after_r2SCAN": {"cell_angstrom": [10.5, 10.5, 27.0], "elements": "O O Si O O O O O O O Si O O O Si Si O O Si Si O O Si Si O O Si O Si Si O Si Si Si Si Si O Si Si O Si O Si O O O O O Si O O O O O O Si O O O O O O O Si O O Si O O O O O Hf O O Hf O O O O O Hf Hf Hf O Hf O O O O Hf O O O Hf O O Hf Hf O O O O O O O Hf O O O Hf Hf Hf O O O O O O O O Hf O O O Hf Hf Hf O Hf O Hf O O Hf O O O O Hf Hf Hf O O O O Al Be Al O O O Be", "tags": "010111010010110100001001011111000111000000000101000011110111110111111000211212212211112222212211112211211212211121122121221121121222211211221221111111111", "positions_angstrom": [[8.918, 8.432, 8.193], [5.128, 8.658, 11.36], [9.775, 1.052, 6.959], [7.914, 9.99, 9.848], [9.964, 8.199, 10.536], [5.844, 0.567, 11.078], [4.837, 8.443, 7.791], [10.797, 5.599, 16.108], [6.283, 1.078, 8.407], [0.777, 1.049, 6.372], [6.59, 8.099, 11.857], [5.702, 6.305, 5.362], [0.803, 0.276, 10.765], [4.543, 6.51, 9.681], [7.134, 6.383, 6.235], [1.581, 7.988, 13.755], [3.78, 4.45, 5.108], [2.109, 9.531, 5.247], [1.842, 8.138, 6.088], [5.511, 2.351, 7.761], [7.473, 9.381, 12.409], [2.535, 3.349, 7.061], [4.111, 5.93, 5.758], [8.824, 3.317, 10.201], [6.579, 3.515, 7.538], [7.236, 9.795, 15.934], [0.485, 1.448, 9.717], [3.555, 5.585, 11.833], [6.774, 0.316, 12.68], [8.617, 8.489, 9.787], [4.159, 5.885, 7.382], [8.142, 3.76, 7.26], [2.794, 3.078, 8.63], [1.628, 10.387, 12.093], [3.112, 5.851, 10.3], [0.694, 1.922, 14.328], [8.94, 2.442, 6.66], [2.239, 0.499, 5.945], [9.228, 8.556, 6.602], [8.087, 7.658, 5.833], [5.133, 6.892, 8.225], [8.111, 5.044, 6.235], [3.501, 2.99, 5.797], [4.367, 2.756, 8.83], [4.866, 2.257, 6.287], [10.33, 2.753, 10.38], [2.849, 6.98, 5.439], [8.512, 3.94, 11.66], [3.508, 9.333, 8.12], [3.264, 0.193, 7.226], [6.653, 6.576, 7.777], [2.259, 8.384, 7.657], [7.42, 7.586, 10.548], [1.928, 6.934, 10.283], [3.248, 0.091, 11.963], [4.413, 10.033, 11.026], [0.204, 7.961, 6.145], [2.623, 4.459, 9.515], [7.77, 2.101, 10.143], [7.653, 3.839, 14.107], [6.115, 7.206, 13.138], [1.306, 8.77, 12.266], [8.663, 4.085, 8.771], [7.013, 0.775, 9.787], [3.716, 9.935, 9.591], [10.747, 1.239, 15.72], [8.497, 3.034, 13.038], [1.905, 1.86, 9.119], [1.159, 0.722, 13.341], [9.102, 10.183, 6.35], [2.8, 1.732, 5.014], [9.939, 0.973, 8.579], [10.815, 8.069, 21.542], [8.347, 7.425, 14.816], [3.882, 1.016, 16.968], [7.315, 2.821, 21.545], [2.164, 5.302, 18.275], [2.068, 4.114, 21.917], [3.815, 1.346, 20.155], [4.139, 3.871, 16.626], [10.813, 9.32, 19.959], [3.815, 2.819, 21.543], [4.252, 6.212, 13.562], [6.486, 7.948, 15.289], [3.167, 7.874, 13.815], [10.799, 4.497, 17.838], [9.065, 1.675, 21.969], [3.815, 6.596, 20.157], [7.316, 6.596, 20.157], [9.063, 9.364, 21.917], [9.065, 5.483, 20.444], [8.844, 0.543, 18.306], [10.816, 6.598, 20.153], [2.064, 1.673, 21.967], [3.762, 9.564, 17.774], [9.535, 8.584, 17.294], [4.773, 9.162, 15.97], [10.821, 1.197, 17.659], [3.815, 8.07, 21.544], [5.564, 1.673, 21.968], [4.761, 2.222, 14.864], [0.824, 6.552, 13.798], [10.814, 1.347, 20.156], [7.757, 1.558, 12.766], [2.829, 5.399, 15.12], [5.566, 6.923, 21.969], [3.716, 2.637, 18.133], [7.314, 9.319, 19.96], [10.814, 4.07, 19.962], [7.07, 7.467, 17.234], [7.74, 9.327, 17.79], [6.167, 3.7, 15.348], [7.316, 8.068, 21.544], [5.264, 6.34, 15.568], [9.971, 2.691, 13.573], [5.561, 4.114, 21.918], [9.061, 4.116, 21.919], [1.968, 0.102, 18.335], [7.315, 1.346, 20.157], [5.71, 10.164, 18.283], [9.067, 6.923, 21.969], [5.565, 0.233, 20.444], [9.022, 5.574, 18.354], [1.594, 2.77, 17.823], [3.815, 4.07, 19.959], [5.484, 0.553, 15.721], [7.49, 2.556, 18.078], [2.064, 0.234, 20.442], [7.168, 4.327, 17.022], [5.565, 5.484, 20.445], [5.564, 9.364, 21.917], [9.063, 0.235, 20.444], [7.314, 4.068, 19.961], [5.599, 2.484, 18.646], [10.016, 7.524, 15.753], [2.063, 9.364, 21.915], [1.879, 2.978, 14.538], [9.553, 2.896, 17.776], [3.815, 9.318, 19.96], [10.815, 2.82, 21.545], [3.822, 5.993, 17.142], [2.064, 5.484, 20.445], [2.064, 6.923, 21.969], [4.796, 4.344, 13.933], [5.475, 5.741, 18.364], [5.649, 0.044, 13.727], [7.25, 5.849, 17.928], [0.862, 7.801, 10.872], [3.469, 3.558, 14.89], [3.103, 7.755, 17.432], [6.92, 1.938, 16.269], [0.829, 8.795, 14.93], [1.315, 5.584, 14.902]]}, "run_times": ["melt and quench of 2 cells with the learned potential PET-MAD, 64 runs (153 atoms): 2,022 to 5,559 s each on 4 vCPUs (AMD EPYC, Intel Xeon).", "r²SCAN relaxation, 128 runs (153 atoms): 87 to 717 s each on 16 vCPUs (AMD EPYC, Intel Xeon).", "HSE06 single point, 4 runs (153 atoms): 352 to 826 s each on 16 vCPUs (AMD EPYC, Intel Xeon)."]}